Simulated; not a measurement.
{"formula": "Zn4Al5", "space_group": "I4/mmm", "property": "Bader charges", "method": {"name": "r²SCAN, with Bader's analysis of the density", "program": "our DFT code", "known_error": "In our tests on over 100 crystals, our DFT code's and VASP's mean charges of an element differed by 0.01 e in the median, and by about 0.3 e at most, in perchlorates, where our DFT code's match a calculation with all the electrons."}, "notes": ["A Bader charge is not an oxidation state: in a salt it's usually smaller, and in an alloy it also counts how the atoms share the space.", "Our own script averages the atoms' charges, and gives any maximum of the density on a bond between two like atoms of a non-metal or metalloid to those atoms.", "Electrons between the atoms, as in an electride, count as an atom's unless the density has a maximum there."], "values": {"mean_charges_e": {"Zn": -0.37, "Al": 0.3}, "mean_basin_volumes_Å3": {"Zn": 16.2, "Al": 14.7}}, "structure": {"cell": {"a": 8.348, "c": 3.974}, "sites": [["Zn", "8i", 0.3365, 0, 0], ["Al", "2a", 0, 0, 0], ["Al", "8h", 0.3318, 0.3318, 0]], "relaxed_in": "r²SCAN", "starting_structure": "a calculated one from the Alexandria database"}, "ground_state": {"method": "r²SCAN", "program": "our DFT code", "energy_above_hull_meV_per_atom": 39, "magnetic_order": "none"}, "run_times": {"this_property": ["Our DFT code, r²SCAN single point with Bader charges (9 atoms, 648 k-points): 16 s on 4 vCPUs (AMD EPYC)."]}}